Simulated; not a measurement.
{"formula": "Na3InCl6", "space_group": "P-31c", "property": "dielectric response", "method": {"name": "r²SCAN perturbation theory for the field, and r²SCAN+rVV10 finite displacements for the vibrations, at 0 K", "program": "dft", "known_error": "In our tests against measurements, in r²SCAN, electronic permittivities of main-group and closed-shell compounds were typically 4% too high (65 crystals), and static ones under 20 were 4% off (85, mostly measured at room temperature)."}, "notes": ["The indices and the reflectance, at normal incidence, hold well below the gap and above the vibrations, and the polarisability is by Clausius and Mossotti's relation. A single permittivity is a mean over directions, and the single index and the reflectance follow from the mean electronic permittivity. The principal indices are listed lowest first, and the birefringence is their spread.", "Tensors have x along a and y in the plane of a and b, and a Born tensor is that of the atom at its site's listed position, with a row for each direction of the field. An element's sites are numbered in the structure's order.", "The listed frequencies are harmonic, at Γ and transverse, with each degenerate set given once. Stability away from Γ wasn't calculated.", "The remaining notes are on the crystal's structure and ground state.", "The gap of a halide in r²SCAN+rVV10 is typically 25 to 35% too narrow, by our tests."], "structure": {"cell": {"a": 6.825, "c": 12.326}, "sites": [["Na", "2a", 0, 0, 0.25], ["Na", "4f", "1/3", "2/3", 0.5377], ["In", "2c", "1/3", "2/3", 0.25], ["Cl", "12i", 0.0444, 0.3608, 0.1279]], "relaxed_in": "r²SCAN+rVV10", "starting_structure": "a calculated one from the Materials Project"}, "values": {"static_permittivity": 5.41, "electronic_permittivity": 2.62, "ionic_permittivity": 2.79, "refractive_index": 1.62, "principal_refractive_indices": [1.613, 1.613, 1.631], "birefringence": 0.018, "reflectance_below_the_gap": 0.056, "electronic_polarisability_Å3_per_formula_unit": 20.8, "static_permittivity_tensor": [[5.04, 0, 0], [0, 5.04, 0], [0, 0, 6.14]], "electronic_permittivity_tensor": [[2.6, 0, 0], [0, 2.6, 0], [0, 0, 2.66]], "born_charges_e": [{"site": "Na1", "mean": 1.08, "tensor": [[1.19, 0, 0], [0, 1.19, 0], [0, 0, 0.86]]}, {"site": "Na2", "mean": 1.12, "tensor": [[1.07, 0.09, 0], [-0.09, 1.07, 0], [0, 0, 1.23]]}, {"site": "In", "mean": 3.01, "tensor": [[2.96, 0, 0], [0, 2.96, 0], [0, 0, 3.1]]}, {"site": "Cl", "mean": -1.06, "tensor": [[-0.94, -0.21, -0.22], [-0.23, -1.16, -0.21], [-0.25, -0.19, -1.07]]}], "infrared_active_frequencies_cm-1": [61, 70, 106, 116, 121, 130, 172, 176, 176, 194, 198, 212, 257, 264], "permittivity_that_each_adds": [0.15, 0.17, 0.08, 0.39, 0.1, 0.0, 0.15, 0.38, 0.33, 0.09, 0.26, 0.31, 0.26, 0.13], "other_optical_frequencies_cm-1": [43, 46, 87, 93, 99, 117, 117, 119, 122, 135, 143, 154, 157, 177, 179, 184, 205, 209, 210, 211, 257, 275, 277, 294], "highest_polar_longitudinal_frequency_cm-1": 294}, "ground_state": {"method": "r²SCAN+rVV10", "program": "dft", "energy_above_hull_meV_per_atom": 0, "magnetic_order": "none"}, "notes_on_the_results": {"notes": ["Of the 2.79 that the ions add to the mean permittivity, 0.39 comes from the vibration at 116 cm⁻¹ (kinetic energy 41% Cl, 34% Na and 24% In), 0.38 from that at 176 cm⁻¹ (67% Na and 28% Cl) and 0.33 from that at 176 cm⁻¹ (68% Na and 28% Cl). The lowest vibration that adds 0.1 or more is at 61 cm⁻¹ (79% Cl and 21% Na), and adds 0.15. The polar vibrations' mean frequency, weighted by what each adds and taken over inverse squares, is 130 cm⁻¹.", "The lowest optical vibration's kinetic energy is 47% Cl and 45% In, and the highest one's 64% Cl and 31% In.", "The structure's symmetry forbids piezoelectricity."]}, "run_times": {"this_property": ["r²SCAN+rVV10 finite-difference Γ-point phonons with their ground state (20 atoms, 32 k-points): 65 s on 16 vCPUs (AMD EPYC).", "r²SCAN DFPT permittivity and Born charges with their ground state (20 atoms, 32 k-points, further k-points of its own for the field's response): 16 s on 16 vCPUs (AMD EPYC).", "Together these used 22 vCPU-minutes."]}}